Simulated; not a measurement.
{"fragment": "CH2CNH", "formula": "C2H3N", "face": "NiSi(111)", "about": "Part of a network of reactions for the thermal atomic layer deposition of NiSi on itself. The slab was cut from the crystal at rev-vdW-DF2's lattice (a = 5.156, b = 3.364, c = 5.600 Å), and is 8.2 Å thick, with its lowest 57% of atoms held and Ni and Si outermost. In rev-vdW-DF2 it had the lowest surface energy, by only 1 to 3%, of 39 endings of 9 low-index faces that aren't polar, each in its smallest cell, at chemical potentials midway between those of the film's equilibria with its two neighbouring solids. In rev-vdW-DF2's tests of this slab with Cl, CO and an adatom, a finer k-mesh than the energies' moved an energy of adsorption by up to 0.01 eV (0.8%), a wider cell (where the site was the same) by 0.009 eV (0.7%), and more held layers by 0.03 eV (2.3%), where the percentages are of those energies' mean size.", "method": "Plane-wave PAW DFT. rev-vdW-DF2 made the structures and vibrations, from starts that learned potentials proposed, and r²SCAN+rVV10, optB88-vdW and RPBE are single points on those structures. optB88-vdW is close kin to rev-vdW-DF2, so their agreement shows little, and RPBE has no dispersion, so it binds large fragments too weakly. A star marks what is adsorbed. Each fragment is alone in its cell on a clean face, where a film that grows is crowded and rough. Energies are electronic, with no zero-point energy unless they say so. The slab is Ni42Si48, with its lowest 51 atoms held, in a cell of 1.16 nm² by 25 Å, with a dipole correction. Its k-mesh is 2×2 shifted for structures and 3×3 shifted for energies, which are extrapolated from a Gaussian smearing of 0.2 eV. Each energy had a search for lower electronic states. rev-vdW-DF2's also tested for a magnet, and the other methods have spin only where it found one. Free molecules and solids were relaxed in rev-vdW-DF2 too, in cells and meshes of their own, and each method has one cutoff for them and the slab. Atoms count as bonded within 1.22 times the sum of their covalent radii plus 0.1 Å, and hollows of different stacking aren't told apart. Wavenumbers are with the slab held still, so by the reduced mass the stretch of a bond to one of its atoms is too low, by up to about half where that atom is much the lighter.", "search": "The learned potential PET-MAD relaxed 112 starts, which were made by docking it at random sites. It then tried 64 changes to the lowest. Another learned potential relaxed 144 more starts. DFT relaxed 5 of the proposed structures.", "known_errors": ["Against 9 binding energies of H, O and small molecules on Ru, Rh and Ir, derived from measurements, the mean absolute error was 0.33 eV (29% of the mean size) in rev-vdW-DF2, 0.49 (43%) in r²SCAN+rVV10, 0.33 (29%) in optB88-vdW and 0.29 (25%) in RPBE. In rev-vdW-DF2, all of them were too strong. RPBE's error is mostly that of NH₃ and two alkanes, which it binds too weakly or not at all. In rev-vdW-DF2, 7 differences between them of over 0.2 eV (0.61 on average) were 25% off, and 100% had the right sign. So rev-vdW-DF2 missed our pass mark (0.2 eV and 25%, with differences under 50% off and 85% right in sign). Trends between faces are barely tested. No measured case had a halogen, a precursor or a large ligand, or was on Mo or a compound.", "A random 75 early fragments were searched again, about three times as hard and from another seed. In rev-vdW-DF2 that found a state over 0.1 eV lower (3% of a mean formation energy) in 6 of them, by at most 0.8 eV. The larger ones among them had had about 50 to 65 starts on PET-MAD, where later ones have 112."], "adsorption_energy_eV": {"reaction": "CH2CNH(g) → CH2CNH*", "rev-vdW-DF2": -2.66, "r²SCAN+rVV10": -2.99, "optB88-vdW": -2.61, "RPBE": -1.75, "range": "1.24 eV, 50% of their mean size (0.38 eV without RPBE)", "signs": "agree"}, "formation_energy_eV": {"reaction": "2 CH4(g) + NH3(g) → CH2CNH* + 4 H2(g)", "rev-vdW-DF2": 1.65, "r²SCAN+rVV10": 1.79, "optB88-vdW": 1.62, "RPBE": 2.67, "range": "1.05 eV, 54% of their mean size (0.17 eV without RPBE)", "signs": "agree"}, "desorption": {"about": "Whole, by detailed balance with an ideal gas, assuming that every collision sticks with no barrier, on 15 sites a nm². It may react sooner. The adsorbate's atoms vibrate harmonically on a rigid slab, with imaginary modes and those under 50 cm⁻¹ raised to that, which understates the entropy of what is loosely bound.", "°C": [200, 300, 400], "rev-vdW-DF2_zero_point_change_on_adsorbing_eV": 0.12, "free_energy_of_adsorption_at_10_Pa_eV": {"rev-vdW-DF2": [-1.17, -0.87, -0.58], "r²SCAN+rVV10": [-1.5, -1.2, -0.91], "optB88-vdW": [-1.12, -0.83, -0.54], "RPBE": [-0.27, 0.03, 0.32]}, "log10_rate_constant_per_s": {"rev-vdW-DF2": [-8.4, -3.6, -0.3], "r²SCAN+rVV10": [-11.9, -6.5, -2.8], "optB88-vdW": [-7.9, -3.2, 0.0], "RPBE": [1.3, 4.3, 6.4], "range": [13.2, 10.8, 9.2], "range_without_RPBE": [4.0, 3.3, 2.8]}}, "in_rev-vdW-DF2": {"bonded": "C to 1 Si (×2); N to 1 Si", "bonds_to_the_slab_Å": {"C1–Si(s)": [2.04], "C4–Si(s)": [1.91], "N5–Si(s)": [1.84]}, "own_bonds_Å": {"C1–H2": 1.1, "C1–H3": 1.1, "C1–C4": 1.45, "C4–N5": 1.36, "N5–H6": 1.03}, "bader_charge_e": -1.59, "bader_charges_e": {"C1": -0.49, "H2": 0.05, "H3": 0.03, "C4": -0.16, "N5": -1.4, "H6": 0.37}, "work_function_eV": {"clean": 4.92, "with_it": 4.4}, "largest_move_of_a_slab_atom_Å": 0.37, "wavenumbers_cm-1": "192 252 290 368 426 517 601 717 779 942 980 1092 1285 1301 1404 2967 3047 3334", "poses_and_their_eV_above_it_on_the_structures_mesh": [["C to 1 Si (×2); N to 1 Si", 0.0], ["C to 1 Si (×2); N to 1 Si", 0.06], ["C to 1 Ni; C to 1 Si; N to 1 Si", 0.19], ["C to 1 Si; N to 1 Si", 0.22], ["C to 1 Si (×2); N to 1 Si", 0.32]], "structure_Å": "C1 0.00 0.00 1.78; H2 -0.32 1.04 1.93; H3 0.61 -0.38 2.61; C4 -1.00 -0.92 1.26; N5 -0.80 -2.25 1.40; H6 -0.17 -2.53 2.16; Si(s) 1.08 0.01 0.05; Si(s) -2.09 -0.49 -0.24; Si(s) -0.34 -2.93 -0.25"}, "run_times": ["a search for a fragment's poses with the learned potential PET-MAD (96 atoms): 630 s on 16 vCPUs (AMD EPYC).", "relaxations with a learned potential, and not DFT (96 atoms): 28 s on one shared H100.", "rev-vdW-DF2 relaxation of a slab, 6 runs (90 to 96 atoms): 40 to 131 s each on 16 vCPUs (AMD EPYC).", "rev-vdW-DF2 single point on a slab, with a search for lower electronic states, 3 runs (90 to 96 atoms): 27 to 336 s each on 16 vCPUs (AMD EPYC).", "r²SCAN+rVV10 single point on a slab, with a search for lower electronic states, 2 runs (90 to 96 atoms): 126 to 139 s each on 16 vCPUs (AMD EPYC).", "optB88-vdW single point on a slab, with a search for lower electronic states, 2 runs (90 to 96 atoms): 43 to 44 s each on 16 vCPUs (AMD EPYC).", "RPBE single point on a slab, with a search for lower electronic states, 2 runs (90 to 96 atoms): 29 to 32 s each on 16 vCPUs (AMD EPYC).", "rev-vdW-DF2 force constants of an adsorbate by finite differences in the DFT code (96 atoms): 530 s on 16 vCPUs (AMD EPYC)."]}